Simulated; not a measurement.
{"formula": "SmScSi", "space_group": "I4/mmm", "property": "orbital make-up of the electronic states", "method": {"name": "r²SCAN, with Löwdin's projections of the states", "program": "our DFT code", "known_error": "In our tests on 61 crystals, our DFT code and VASP agreed within 0.05 eV on a centre and 1 point on a share nine times in ten, but another choice of orbitals often changes a share by 10 to 60% of itself, and typically moves a centre by 0.1 eV, or by 0.3 for an early metal's d and 0.7 for a metal's p."}, "notes": ["Our DFT code projects the states on free atoms' orbitals, made orthogonal by Löwdin's method, and our own script averages over energy, so counts and shares are approximate.", "A shell's centre is the mean energy of the middle 80% of its filled states, over all its element's atoms, and its marks are the means around their 10% and 90% points. Its count includes its share of the bonds, so a formally empty shell has one too.", "Energies are from the Fermi level, and states are counted down to −17 eV. A shell may have gaps between its marks, so its centre is a mean and needn't be a level. Weight in a distant band can pull a mark far out, and the centre too.", "Densities of states are of both spins, and are converged to about 5%, except beside narrow peaks and in dips. Those at the Fermi level are averaged over about 0.1 eV, so beside a steep edge they take in its tail.", "The rest of the states lies in shells that aren't named, such as most elements' outer s, or in no orbital, as between the atoms. Most metals' empty p shells aren't projected on, so their neighbours' counts and shares take in part of that weight.", "The d shells of Sm and Sc are wide enough to take in part of the neighbours' states, so their weight in the filled states and at the Fermi level can be too high.", "The remaining notes are on the crystal's structure and ground state.", "Sm is calculated as trivalent, with its 4f electrons held in the core, so their moment and levels are left out. Its PAW file is pslibrary's, regenerated with an added f projector that was set by agreement with VASP.", "r²SCAN can give a metal moments that are too large, or that the real one lacks, and can choose the wrong order."], "values": {"filled_shells": {"Sm 5d": {"electrons_per_atom": 2.2, "centre_eV": -1.67, "lower_mark_eV": -5.3, "upper_mark_eV": -0.3}, "Sc 3d": {"electrons_per_atom": 1.8, "centre_eV": -1.53, "lower_mark_eV": -4.5, "upper_mark_eV": -0.3}, "Si 3p": {"electrons_per_atom": 3.3, "centre_eV": -2.08, "lower_mark_eV": -3.4, "upper_mark_eV": -1.0}}, "states_at_the_fermi_level_per_eV_per_atom": 0.52, "mean_states_per_eV_per_atom_in_ranges_from_the_fermi_level": {"−1.5 to 0 eV": 0.69, "−0.3 to 0 eV": 0.51, "0 to 0.3 eV": 0.61, "0 to 1.5 eV": 0.83}, "shares_at_the_fermi_level_percent": {"Sc 3d": 52, "Sm 5d": 32, "Si 3p": 7, "the rest": 9}, "states_at_the_fermi_level_per_eV_per_atom_of_its_element": {"Sm 5d": 0.49, "Sc 3d": 0.8, "Si 3p": 0.11}}, "structure": {"cell": {"a": 4.26, "c": 15.724}, "sites": [["Sm", "4e", 0, 0, 0.1776], ["Sc", "4c", 0, 0.5, 0], ["Si", "4e", 0, 0, 0.3765]], "relaxed_in": "r²SCAN", "starting_structure": "a measured one from the Crystallography Open Database"}, "ground_state": {"method": "r²SCAN", "program": "our DFT code", "energy_above_hull_meV_per_atom": 0, "magnetic_order_without_4f_moments": "ferromagnetic"}, "notes_on_the_results": {"notes": ["Within 1.5 eV of the Fermi level the density of states, per eV and atom and averaged over about 0.1 eV, is highest (1.47) at +0.50 eV. It stays above half of that from +0.28 to +1.08 eV. Within 1.5 eV of the Fermi level it is lowest (0.49) at −0.10 eV."]}, "run_times": {"this_property": ["Our DFT code, r²SCAN single point with density of states (6 atoms, 9×9×9 k-mesh, 16×16×16 k-mesh for the density of states, spin-polarised): 38 s on 16 vCPUs (AMD EPYC)."]}}